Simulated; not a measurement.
{"material": "GaN with Gd on 8.33% of the cation sites, as a (0001) film at +3% biaxial strain", "wanted": "its permittivity, stiffness and piezoelectric constants", "series": ["GaN with 4 X on cation sites, in a cell of 48 formula units, as a film at +3% strain: the element X changes", "GaN with 4 Gd on cation sites, in a cell of 48 formula units, as a film: the strain changes", "GaN with n Gd on cation sites, in a cell of 48 formula units, as a film at +3% strain: the number n changes"], "method": "Plane-wave PAW DFT in our DFT code, at 0 K, in a neutral periodic cell of 48 formula units, Ga44Gd4N48, with a smooth cutoff centred at 570 eV (510 in HSE06). Structures were searched with the learned potential PET-MAD, and relaxed on the forces of r²SCAN+rVV10. The cations are in one fixed quasi-random arrangement. The film is a bulk cell with no surfaces, whose plane is held at this strain from the same composition's stress-free wurtzite phase (positive is tensile). Its height is free. The 4f shell of Gd is held in the core. Values in r²SCAN, PBEsol and LDA are each relaxed again in that functional, on its own lattice. Gaps are between the last filled and the first empty level on four k-points that include Γ, after a search for lower electronic states, and HSE06's are on the r²SCAN+rVV10 structures. Optical permittivities and Born charges are by perturbation theory, on k-points that our DFT code refines. The ions' harmonic response, the stiffness and the Berry phases are by finite differences on a shifted 2×2×2 k-mesh.", "definitions": "Permittivities are relative and at fixed strain, stiffnesses are at fixed field, and piezoelectric constants are the proper ones. All are those of one domain, with no part from moving walls, hopping defects or a change of phase. Axis 3 is c, from a cation to the anion that it bonds along c, and the tensors are averaged about it. d33f = e33/C33 and e31f = e31 − e33·C13/C33 are a clamped film's, kt² = e33²/(e33² + ε₀·ε33·C33), and the sound speed is the longitudinal one at open circuit. Stiffnesses are the slopes of the stress in the strained state, and C13 is that of σ3. The effective polar frequency is that at which one vibration with all the Born charges' strength would give the ions' part of the permittivity. The shifts are means along axis 3, for a field or a strain along it, and linearity is tested only there. Coordinations are Hoppe's effective ones.", "known_errors": ["Mean errors of r²SCAN+rVV10 against measurements at room temperature, with marks that were set beforehand: undoped wurtzites' stiffness, 5% on 15 values (mark 10%); undoped wurtzites' piezoelectric constants, 17% on 6 values (mark 20%); undoped wurtzites' static permittivity, 8% on 5 values (mark 15%); d33 in wurtzite alloys other than AlScN, 57% on 4 values (mark 30%), which misses; their gain in d33, 37% on 6 changes with doping (mark 50%); wurtzites' optical permittivity, 12% on 11 values (mark 10%) and 37% on 5 changes with doping (mark 50%), which misses.", "For GaN alone, the sizes were off by these amounts: static permittivity +0 to +1% (2 values); stiffness −2 to +5% (5 values); optical permittivity +1% (1 value).", "Most alloys' measured values are films' or resonators', and laboratories differ by up to about half, so that error may not all be the method's. Strained films, GaN's piezoelectric constants and hosts other than AlN, GaN and ZnO weren't checked against measurements.", "Against denser k-meshes, in three alloys, the semilocal permittivities, stiffnesses and e33 moved by 0.2% at most, and the shears' e by under 2%.", "In 8 polar cells VASP, along our DFT code's patterns of shifts, differed on average by 12.6% in the ions' part of ε33, 1.2% in e33 and 0.3% in C33.", "In 12 nitride alloys, the standard deviation between two or three quasi-random arrangements was 0 to 8% in e33, 1 to 12% in d33f and 0 to 5% in ε33."], "phases": {"wurtzite": {"static_permittivity_33": {"r²SCAN+rVV10": 12.27, "r²SCAN": 12.34, "PBEsol": 13.13, "LDA": 12.61}, "static_permittivity_11": {"r²SCAN+rVV10": 11.29, "r²SCAN": 11.41, "PBEsol": 11.92, "LDA": 11.44}, "optical_permittivity_33": {"r²SCAN+rVV10": 5.86, "r²SCAN": 5.86, "PBEsol": 6.46, "LDA": 6.22}, "optical_permittivity_11": {"r²SCAN+rVV10": 5.92, "r²SCAN": 5.91, "PBEsol": 6.46, "LDA": 6.25}, "e33_C_per_m2": {"r²SCAN+rVV10": 1.47, "r²SCAN": 1.4, "PBEsol": 1.48, "LDA": 1.54}, "e31_C_per_m2": {"r²SCAN+rVV10": -0.23, "r²SCAN": -0.19, "PBEsol": -0.23, "LDA": -0.27}, "e15_C_per_m2": {"r²SCAN+rVV10": -0.14, "r²SCAN": -0.11, "PBEsol": -0.13, "LDA": -0.16}, "d33f_pm_per_V": {"r²SCAN+rVV10": 5.0, "r²SCAN": 4.83, "PBEsol": 5.38, "LDA": 5.24}, "e31f_C_per_m2": {"r²SCAN+rVV10": -0.7, "r²SCAN": -0.63, "PBEsol": -0.7, "LDA": -0.77}, "thickness_coupling_kt2_percent": {"r²SCAN+rVV10": 6.3, "r²SCAN": 5.8, "PBEsol": 6.4, "LDA": 6.7}, "C33_GPa": {"r²SCAN+rVV10": 293, "r²SCAN": 290, "PBEsol": 274, "LDA": 294}, "C11_GPa": {"r²SCAN+rVV10": 276, "r²SCAN": 272, "PBEsol": 261, "LDA": 279}, "C12_GPa": {"r²SCAN+rVV10": 97, "r²SCAN": 92, "PBEsol": 90, "LDA": 98}, "C13_GPa": {"r²SCAN+rVV10": 93, "r²SCAN": 90, "PBEsol": 89, "LDA": 96}, "C44_GPa": {"r²SCAN+rVV10": 92, "r²SCAN": 92, "PBEsol": 87, "LDA": 91}, "sound_speed_along_c_km_per_s": {"r²SCAN+rVV10": 7.14, "r²SCAN": 7.11, "PBEsol": 6.92, "LDA": 7.08}, "gap_eV": {"r²SCAN+rVV10": 1.89, "r²SCAN": 1.88, "PBEsol": 1.46, "LDA": 1.67, "HSE06": 2.73}, "lattice_constants_A": {"r²SCAN+rVV10": [3.332, 5.122], "r²SCAN": [3.34, 5.136], "PBEsol": [3.336, 5.128], "LDA": [3.305, 5.082]}, "what_explains_them_in_r²SCAN+rVV10": {"c_over_a": 1.537, "mean_u": 0.3878, "least_and_most_buckling_of_a_column_A": [0.41, 0.62], "volume_per_cation_site_A3": 24.62, "density_g_per_cm3": 6.138, "by_element": {"Ga": {"coordination": 4.0, "bond_A": 1.98, "bader_charge_e": 1.64, "born_charge_11_33_e": [2.71, 2.8], "shift_against_N_pm_per_MV_per_cm": 0.27, "shift_against_N_pm_per_percent_of_strain": 1.01}, "Gd": {"coordination": 4.1, "bond_A": 2.269, "bader_charge_e": 1.93, "born_charge_11_33_e": [3.12, 3.64], "shift_against_N_pm_per_MV_per_cm": 0.55, "shift_against_N_pm_per_percent_of_strain": 2.78}, "N": {"coordination": 3.8, "bond_A": 1.989, "bader_charge_e": -1.66, "born_charge_11_33_e": [-2.74, -2.87]}}, "mean_stress_in_the_plane_GPa": 10.4, "effective_polar_frequency_11_33_per_cm": [488, 467], "ions'_part_of_the_permittivity_33": {"linear": 6.41, "between fields of ±1 MV/cm": 6.41}, "with_the_ions_clamped": {"e33_C_per_m2": -0.75, "C33_GPa": 387}, "ions'_part_of_e33_C_per_m2": {"linear": 2.21, "between strains of ±0.5%": 2.21}}}}, "changes": {"from": "GaN with Gd on 8.33% of the cation sites, as a (0001) film at 0% biaxial strain", "the wurtzite phase's static permittivity along c": {"r²SCAN+rVV10": 0.66, "r²SCAN": 0.63, "PBEsol": 0.82, "LDA": 0.78, "methods_agree_on_the_sign": "yes"}, "the wurtzite phase's e33, in C/m²": {"r²SCAN+rVV10": 0.43, "r²SCAN": 0.42, "PBEsol": 0.46, "LDA": 0.45, "methods_agree_on_the_sign": "yes"}, "the wurtzite phase's d33 with its plane clamped, in pm/V": {"r²SCAN+rVV10": 1.89, "r²SCAN": 1.89, "PBEsol": 2.14, "LDA": 2.0, "methods_agree_on_the_sign": "yes"}, "the wurtzite phase's thickness coupling kt², in %": {"r²SCAN+rVV10": 3.2, "r²SCAN": 3.1, "PBEsol": 3.4, "LDA": 3.4, "methods_agree_on_the_sign": "yes"}, "the wurtzite phase's C33, in GPa": {"r²SCAN+rVV10": -43, "r²SCAN": -42, "PBEsol": -42, "LDA": -44, "methods_agree_on_the_sign": "yes"}}, "r²SCAN+rVV10_structure_of_the_wurtzite_phase": {"cell_A": [[9.996, 0.0, 0.0], [0.0, 11.542, 0.0], [0.0, 0.0, 10.244]], "fractional_positions": {"Ga": "0.9993 0.0025 0.0002; 0.1649 0.2505 0.9986; 0.0012 0.1664 0.2517; 0.1547 0.4135 0.2469; 0.9929 0.9995 0.5020; 0.1593 0.2524 0.5020; 0.9998 0.1674 0.7502; 0.1629 0.4198 0.7537; 0.9983 0.5006 0.0005; 0.1643 0.7496 0.9999; 0.0032 0.6678 0.2519; 0.1566 0.9153 0.2468; 0.9923 0.4976 0.5019; 0.1573 0.7547 0.5024; 0.0002 0.6657 0.7500; 0.1630 0.9167 0.7563; 0.3318 0.0005 0.0050; 0.5003 0.2467 0.0045; 0.3294 0.1740 0.2481; 0.5093 0.4051 0.2527; 0.5073 0.2432 0.4978; 0.3311 0.1594 0.7541; 0.3317 0.5012 0.0111; 0.4935 0.7540 0.9947; 0.3277 0.6831 0.2492; 0.5035 0.9203 0.2467; 0.5074 0.7540 0.5065; 0.3264 0.6701 0.7518; 0.5004 0.9172 0.7544; 0.6688 0.0002 0.0000; 0.8345 0.2482 0.0007; 0.6707 0.1628 0.2504; 0.8364 0.4086 0.2516; 0.6755 0.9969 0.5008; 0.8337 0.2482 0.5010; 0.6690 0.1583 0.7505; 0.8399 0.4162 0.7521; 0.6685 0.4922 0.0014; 0.8417 0.7546 0.9983; 0.8397 0.9210 0.2510; 0.6800 0.5003 0.5040; 0.8346 0.7504 0.5047; 0.6734 0.6703 0.7551; 0.8363 0.9173 0.7514", "Gd": "0.3323 0.9993 0.4860; 0.5001 0.4128 0.7412; 0.3275 0.5052 0.4716; 0.6668 0.6679 0.2365", "N": "0.0000 0.0053 0.1902; 0.1632 0.2510 0.1887; 0.9982 0.1635 0.4440; 0.1376 0.4071 0.4347; 0.0001 0.0019 0.6943; 0.1672 0.2508 0.6953; 0.0000 0.1671 0.9412; 0.1661 0.4178 0.9474; 0.9952 0.5018 0.1909; 0.1621 0.7509 0.1897; 0.9977 0.6628 0.4445; 0.1391 0.9097 0.4351; 0.0000 0.4997 0.6940; 0.1620 0.7538 0.6945; 0.0009 0.6655 0.9407; 0.1649 0.9168 0.9483; 0.3296 0.0035 0.2028; 0.5016 0.2428 0.1946; 0.3307 0.1919 0.4360; 0.5250 0.4071 0.4495; 0.3295 0.9946 0.7071; 0.5002 0.2217 0.6867; 0.3323 0.1666 0.9466; 0.4960 0.4151 0.9612; 0.3330 0.5020 0.2096; 0.4793 0.7644 0.1816; 0.3325 0.7000 0.4386; 0.5265 0.9093 0.4356; 0.3132 0.5111 0.6929; 0.5005 0.7499 0.6997; 0.3303 0.6664 0.9444; 0.5003 0.9203 0.9451; 0.6707 0.9993 0.1903; 0.8365 0.2453 0.1925; 0.6722 0.1610 0.4413; 0.8345 0.4127 0.4426; 0.6701 0.9947 0.6935; 0.8323 0.2491 0.6931; 0.6676 0.1663 0.9429; 0.8353 0.4137 0.9428; 0.6710 0.4768 0.1896; 0.8566 0.7629 0.1870; 0.6692 0.6651 0.4571; 0.8349 0.9145 0.4428; 0.6898 0.5103 0.6944; 0.8375 0.7533 0.6967; 0.6680 0.6668 0.9533; 0.8348 0.9190 0.9417"}}, "run_times": ["one phase's search with PET-MAD, and its r²SCAN+rVV10 relaxations in our DFT code (96 atoms): 164 s on 4 vCPUs (AMD EPYC).", "one phase's search with PET-MAD, and its r²SCAN+rVV10 relaxations in our DFT code (96 atoms): 156 s on 8 vCPUs (AMD EPYC).", "one phase's r²SCAN+rVV10 relaxations in our DFT code as a clamped film, with starts and steps from PET-MAD (96 atoms): 129 s on 8 vCPUs (AMD EPYC).", "r²SCAN+rVV10 relaxations and responses to fields and strains, for 1 phase, in our DFT code (96 atoms): 128 s on one H100.", "the phases relaxed again in r²SCAN, in our DFT code, with steps from PET-MAD (96 atoms): 174 s on 8 vCPUs (Intel Xeon).", "r²SCAN relaxations and responses to fields and strains, for 1 phase, in our DFT code (96 atoms): 87 s on one H100.", "the phases relaxed again in PBEsol, in our DFT code, with steps from PET-MAD (96 atoms): 77 s on 8 vCPUs (AMD EPYC).", "PBEsol relaxations and responses to fields and strains, for 1 phase, in our DFT code (96 atoms): 75 s on one H100.", "the phases relaxed again in LDA, in our DFT code, with steps from PET-MAD (96 atoms): 103 s on 8 vCPUs (Intel Xeon).", "LDA relaxations and responses to fields and strains, for 1 phase, in our DFT code (96 atoms): 70 s on one H100.", "HSE06 single points in our DFT code, with a search for lower electronic states (96 atoms): 249 s on 16 vCPUs (Intel Xeon)."]}